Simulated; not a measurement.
{"formula": "Bi4Ir2O11", "space_group": "P-1", "property": "refractive index and optical absorption", "method": {"name": "r²SCAN by independent particles, moved to HSE06's gap, without excitons, local fields, phonons or spin–orbit coupling", "program": "dft"}, "notes": ["The remaining notes are on the crystal's structure and ground state.", "The magnetic orders were compared without spin–orbit coupling, which is strong on Ir, and can change which is lowest.", "r²SCAN can choose the wrong magnetic order, or give one to a crystal that really has none."], "caution": "Some of these results are doubtful; see the notes after them.", "structure": {"cell": {"a": 6.568, "b": 7.546, "c": 9.722, "alpha": 79.07, "beta": 88.2, "gamma": 89.99}, "sites": [["Bi", "2i", 0.0145, 0.0482, 0.3258], ["Bi", "2i", 0.1065, 0.5465, 0.3328], ["Bi", "2i", 0.2476, 0.3691, 0.0233], ["Bi", "2i", 0.2502, 0.8706, 0.0231], ["Ir", "2i", 0.4339, 0.2021, 0.69], ["Ir", "2i", 0.4365, 0.6993, 0.6923], ["O", "2i", 0.0398, 0.1009, 0.102], ["O", "2i", 0.0806, 0.6009, 0.1091], ["O", "2i", 0.1387, 0.2386, 0.6663], ["O", "2i", 0.1416, 0.6697, 0.6749], ["O", "2i", 0.267, 0.2801, 0.2622], ["O", "2i", 0.269, 0.8413, 0.2668], ["O", "2i", 0.3393, 0.9492, 0.6969], ["O", "2i", 0.3931, 0.1551, 0.889], ["O", "2i", 0.4045, 0.6505, 0.8951], ["O", "2i", 0.4738, 0.5533, 0.2913], ["O", "2i", 0.5003, 0.7521, 0.5014]], "relaxed_in": "r²SCAN", "starting_structure": "a guess, made by putting other elements into another crystal's structure, and relaxing or resizing it with learned potentials"}, "values": {"refractive_index_at_589_nm": null, "onset_of_direct_absorption_at_1_per_μm_eV": null}, "ground_state": {"method": "r²SCAN", "program": "dft", "energy_above_hull_meV_per_atom": 17, "magnetic_order": "antiferromagnetic", "kind_of_order_is_decided_in_this_method": false}, "notes_on_the_results": {"notes": ["The unshifted direct gap is under 0.15 eV. The dipoles grow as one over that gap, and a shift doesn't shrink them, so the absorption near the edge can be far too high. So none of the figures in these notes is given as a value.", "Optical spectrum by independent particles, in the DFT code with r²SCAN, without excitons, local fields, phonons or spin–orbit coupling. Every transition is moved up by 0.91 eV, which makes the least direct gap 0.98 eV, as in HSE06. The band gap in HSE06 is 0.95 eV, and without phonons nothing is absorbed between the two.", "The transition across r²SCAN's least direct gap is forbidden or nearly so: its Kane energy 2|p|²/m is under 0.01 eV. No transition at that point up to 3.0 eV higher has a mean Kane energy of 1 eV. But absorption is strong just above that gap, from transitions at other k-points, so this one doesn't describe the edge, which is given no Kane energy.", "Averaged over polarisations, absorption reaches 1 per μm (10⁴ cm⁻¹) at 0.98 eV, which is 0.03 eV above the band gap of 0.95 eV, and 10 per μm at 1.04 eV. At 589 nm (2.10 eV) it is 58 per μm.", "The polarisations' onsets lie close together: their spread, from where one reaches 1 per μm to where all do, is 0.03 eV.", "Up to 8 eV, the mean ε₂ has peaks of 21 at 1.7 eV and 8.1 at 6.6 eV.", "With the ions held, the mean permittivity is 14.83 in the static limit, for a long-wave index of 3.85 and a birefringence of 1.205. At 589 nm the mean refractive index is 1.64 (1.73 nearly perpendicular to the ab plane, 1.91 along b and 2.49 at 5° from a), with a birefringence of 0.754. That photon's energy lies above the direct gap, so the index there is the real part of a complex one, and can change fast with the wavelength. The mean index doesn't rise from 656 nm to 486, where it is 2.93 and 1.57, so it has no Abbe number.", "Sunlight (AM1.5G) offers 50.9 mA/cm² above the band gap of 0.95 eV, of which a film 500 nm thick on a mirror, with no reflection at its front, absorbs 49.2. With only the radiative loss of a perfect absorber with that gap, the film's efficiency would be 30.0%.", "The shift exceeds the gap that it corrects, so the strength of the absorption near the edge is uncertain. In a magnet one shift for all transitions is crude, and those within an ion's own shell, which colour many such crystals, are missing. With Bi, spin–orbit coupling could lower the edge by anything from almost nothing to about 1.2 eV, depending on which states form it. If p, d or f levels of Bi and Ir form a band edge, spin–orbit coupling mixes them, which can brighten a weak or forbidden transition, though not one that parity forbids.", "HSE06 can hold up moments and open a false gap in a compound of a 4d or 5d metal that is really a metal, as many ruthenates and molybdates are.", "The remaining notes are on the crystal's structure and ground state.", "The magnetic order is undecided, since the lowest states are too close to rank with confidence.", "Without a U, the gap in r²SCAN of a compound with moments on an open d shell can be several times too narrow.", "Spin–orbit coupling takes the ground state's largest spin moment from 0.41 to 0.27 μB."], "on_the_method": {"known_error": "Our tests don't cover a spectrum that fails its checks."}}, "run_times": {"this_property": ["HSE06 single point with band energies, 2 runs (68 atoms, 8 k-points, spin-polarised): 4.4 min (bands at 3 k-points) and 5.1 min (bands at 7 k-points) on 32 vCPUs (AMD EPYC).", "PBEsol+U single point, 6 runs (68 atoms, 4 k-points, spin-polarised): 16 to 21 s each on 16 vCPUs (AMD EPYC), summing to 2.0 min.", "PBEsol+U search for the lowest filling of the orbitals (68 atoms, 4 k-points, spin-polarised, light settings): 3.5 min on 16 vCPUs (AMD EPYC).", "HSE06 single point with band energies (68 atoms, 8 k-points, bands at 3 k-points, spin-polarised): 2.1 h on 32 vCPUs (AMD EPYC).", "r²SCAN single point with independent-particle optics, 2 runs (68 atoms, 112 k-points, spin-polarised): 9.8 min (1 k-point for the optics, 117 empty bands) and 4.1 h (242 empty bands) on 32 vCPUs (AMD EPYC).", "Together these used 212 vCPU-hours."]}}